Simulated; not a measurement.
{"formula": "Ni2RhZn6", "space_group": "P-3m1", "property": "Bader charges", "method": {"name": "r²SCAN, with Bader's analysis of the density", "program": "our DFT code", "known_error": "In our tests on over 100 crystals, our DFT code's and VASP's mean charges of an element differed by 0.01 e in the median, and by about 0.3 e at most, in perchlorates, where our DFT code's match a calculation with all the electrons."}, "notes": ["Sites are numbered by element in the order of the structure's list, and are given only where an element's atoms differ by 0.05 e or more.", "A Bader charge is not an oxidation state: in a salt it's usually smaller, and in an alloy it also counts how the atoms share the space.", "Our own script averages the atoms' charges, and gives any maximum of the density on a bond between two like atoms of a non-metal or metalloid to those atoms.", "Electrons between the atoms, as in an electride, count as an atom's unless the density has a maximum there."], "structure": {"cell": {"a": 4.14, "c": 7.733}, "sites": [["Ni", "2d", "1/3", "2/3", 0.2292], ["Rh", "1a", 0, 0, 0], ["Zn", "2c", 0, 0, 0.3222], ["Zn", "2d", "1/3", "2/3", 0.5582], ["Zn", "2d", "1/3", "2/3", 0.8929]], "relaxed_in": "r²SCAN", "starting_structure": "a calculated one from the Alexandria database"}, "values": {"mean_charges_e": {"Ni": -0.23, "Rh": -0.67, "Zn": 0.19}, "charges_of_unlike_sites_e": {"Zn1": 0.16, "Zn2": 0.08, "Zn3": 0.33}, "mean_basin_volumes_Å3": {"Ni": 12.8, "Rh": 16.6, "Zn": 12.1}}, "ground_state": {"method": "r²SCAN", "program": "our DFT code", "energy_above_hull_meV_per_atom": 88, "magnetic_order": "none"}, "run_times": {"this_property": ["Our DFT code, r²SCAN single point with Bader charges (9 atoms, 972 k-points): 30 s on 4 vCPUs (AMD EPYC)."]}}